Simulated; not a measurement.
{"formula": "RhAs3", "space_group": "Im-3", "property": "relaxed structure and ground state", "method": {"name": "revPBE", "program": "dft", "in_general": "The crystal is relaxed with density functional theory in a plane-wave PAW code, using revPBE, a GGA functional, with spin. DFT starts from a learned potential's guess (PET-MAD or PET-OMat) where that lies near the starting structure, and from the starting structure too where the guess goes far. A few collinear magnetic orders are tried wherever a moment survives, and the relaxation keeps the starting symmetry unless such an order lowers it. All this is at 0 K, for perfectly ordered crystals, without zero-point energy, spin–orbit coupling, a Hubbard U or long-range dispersion forces."}, "structure": {"cell": {"a": 8.604}, "sites": [["Rh", "8c", 0.25, 0.25, 0.25], ["As", "24g", 0, 0.1465, 0.3485]], "relaxed_in": "revPBE", "starting_structure": "a measured one from the Crystallography Open Database", "before_relaxation": {"space_group": "Im-3", "cell": {"a": 8.451}, "sites": [["Rh", "8c", 0.25, 0.25, 0.25], ["As", "24g", 0, 0.1459, 0.3483]]}}, "values": {"volume_Å3_per_atom": 19.91, "density_g_per_cm3": 6.83, "formation_energy_eV_per_atom": -0.379, "band_gap_eV": 0.0, "magnetic_order": "none"}, "measured": ["Measured at an unlisted temperature: a = 8.451 Å (Acta Chemica Scandinavica A 28, 99, 1974; COD 9015095). The relaxed volume is 5.5% larger. In the measured cell, the relaxed fractional coordinates put every atom within 0.01 Å of its measured place."], "notes_on_the_results": {"notes": ["Relaxed RhAs₃: space group Im-3, 16 atoms in the primitive cell, 19.91 Å³ per atom, 6.83 g/cm³", "Neighbours: Rh has 6 As at 2.48 Å [RhAs₆ octahedron, angles 84 to 96°]. As has 2 Rh at 2.48 Å and 2 As at 2.52 and 2.61 Å.", "Formation energy: −0.379 eV per atom, from fcc Rh (space group Fm-3m) and grey As (space group R-3m).", "Magnetism: no moments survive from a start with parallel spins.", "Band gap (revPBE): none, as the valence and conduction bands overlap, by at least 0.03 eV. The density of states at the Fermi level, averaged over about 0.1 eV, is under 0.02 per eV per atom."]}, "run_times": {"this_calculation": ["revPBE single point, 4 runs (16 atoms): from 4 s (5×5×5 k-mesh, light settings) to 8 s (256 k-points) on 4 vCPUs (AMD EPYC), summing to 23 s.", "revPBE relaxation (16 atoms, 5×5×5 k-mesh, 5 steps): 9 s on 4 vCPUs (AMD EPYC).", "revPBE single point with band energies, 2 runs (16 atoms, 6×6×6 k-mesh): 10 s (bands at 59 k-points) and 22 s (bands at 151 k-points) on 16 vCPUs.", "revPBE single point with band energies, 2 runs (16 atoms, 6×6×6 k-mesh): 8 s (bands at 10 k-points) and 9 s (bands at 12 k-points) on 4 vCPUs (AMD EPYC).", "Together these used 12 vCPU-minutes."]}}